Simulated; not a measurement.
{"material": "amorphous Hf₅₂Sr₁₉Si₁₈Zr₁₁ oxide", "nominal_atomic_percent": {"Hf": 18.51, "O": 64.41, "Si": 6.41, "Sr": 6.76, "Zr": 3.91}, "how_its_cells_were_made": "The learned potential PET-MAD-S 1.6 cooled 6 melts of about 101 atoms (starting temperature 4200 to 4500 K) at 93 to 98 K/ps, with its pressure corrected to DFT's, to 45% of their starting temperature, and then to 300 K in a few ps. VASP, in r²SCAN+rVV10 without spin, then relaxed each glass's atoms and volume at 0 K. Springs kept the hot anions from pairing. So fast a quench leaves more disorder than a real glass has, and the composition may really crystallise or unmix.", "cell": "Number 3 of 6. One cell's values scatter about the glass's.", "atoms_in_the_cell": {"Hf": 19, "O": 65, "Si": 6, "Sr": 7, "Zr": 4}, "structure": {"method": "A learned potential's quench, last relaxed in r²SCAN+rVV10 by our DFT code.", "cubic_cell_side_angstrom": 11.079, "positions_angstrom": {"Hf": [[10.13, 5.26, 3.94], [3.8, 2.06, 3.2], [1.52, 2.49, 9.02], [7.71, 0.55, 7.98], [6.23, 7.25, 1.13], [4.85, 9.04, 8.82], [2.32, 6.41, 7.69], [7.08, 7.5, 5.76], [0.29, 5.67, 9.96], [1.1, 4.01, 6.22], [2.28, 9.42, 6.64], [10.53, 7.56, 6.55], [0.26, 2.47, 3.29], [9.73, 10.93, 2.09], [2.5, 3.72, 0.54], [5.09, 10.47, 5.63], [6.15, 10.08, 2.75], [7.87, 1.16, 4.69], [10.78, 0.45, 7.29]], "O": [[0.12, 9.5, 6.92], [4.18, 10.47, 7.46], [8.9, 10.39, 0.26], [10.57, 1.24, 0.68], [1.53, 0.27, 6.14], [3.95, 0.05, 2.31], [6.14, 8.99, 4.62], [0.81, 6.17, 3.62], [9.6, 1.4, 3.47], [6.72, 10.49, 9.41], [1.26, 4.67, 8.18], [3.09, 8.31, 8.13], [7.25, 2.95, 5.27], [10.65, 3.47, 4.9], [6.0, 1.9, 8.31], [0.92, 0.55, 8.89], [4.92, 7.37, 10.3], [6.97, 5.64, 0.21], [6.65, 2.98, 10.64], [0.85, 0.55, 2.55], [9.1, 1.16, 6.33], [0.29, 7.1, 8.32], [10.78, 7.29, 11.04], [0.67, 3.58, 10.48], [1.26, 10.2, 0.5], [1.63, 7.6, 6.08], [9.55, 6.63, 2.48], [5.78, 6.03, 5.43], [2.27, 8.07, 2.07], [9.57, 5.03, 9.55], [3.48, 9.29, 5.11], [8.07, 10.65, 3.17], [0.13, 2.53, 7.37], [2.12, 3.0, 2.42], [6.11, 8.27, 7.4], [3.26, 3.12, 9.75], [7.26, 3.56, 2.43], [7.24, 8.42, 10.8], [2.34, 6.49, 9.86], [4.17, 5.7, 8.44], [2.73, 5.19, 6.06], [5.69, 5.78, 2.5], [9.37, 10.69, 8.46], [8.26, 5.52, 4.74], [4.0, 9.93, 10.46], [9.02, 8.08, 4.7], [1.88, 2.49, 4.78], [1.34, 5.41, 0.89], [6.93, 11.05, 6.24], [2.15, 1.56, 0.19], [8.65, 7.21, 7.1], [2.72, 2.49, 7.17], [5.91, 0.61, 3.97], [8.42, 2.31, 8.86], [4.11, 5.11, 0.19], [4.42, 2.75, 1.38], [7.52, 8.24, 2.42], [4.73, 3.52, 4.12], [3.88, 1.04, 5.21], [10.24, 9.03, 2.53], [6.88, 4.41, 8.26], [10.81, 5.6, 6.02], [4.91, 8.6, 1.92], [6.42, 10.77, 0.87], [10.4, 3.94, 2.39]], "Si": [[2.53, 1.51, 5.92], [3.92, 6.11, 9.99], [1.02, 0.67, 0.89], [6.94, 3.02, 9.04], [7.39, 10.03, 10.88], [9.02, 8.06, 3.06]], "Sr": [[4.81, 3.92, 6.9], [3.3, 6.89, 4.16], [4.72, 1.2, 10.48], [9.0, 3.95, 6.97], [7.69, 6.55, 9.2], [10.92, 9.35, 9.8], [9.27, 3.32, 0.23]], "Zr": [[3.23, 9.62, 1.21], [0.6, 7.04, 1.77], [5.93, 4.16, 1.1], [6.57, 4.54, 4.1]]}}, "density": {"method": "The volume that VASP's r²SCAN+rVV10 gave after the learned potential's quench.", "known_error": "It was 4% from the measured density (root mean square) in 45 oxide glasses and dense films.", "g_per_cm3": 6.81}, "thermal_conductivity": {"method": "Calculated by the harmonic theory of Allen and Feldman, in r²SCAN+rVV10 without spin, by our plane-wave PAW DFT code. That relaxed the cell's atoms again at its volume, to 0.003 eV/Å, and found its force constants by perturbation theory, at 500 eV and Γ. They were interpolated to 4×4×4 wavevectors, with the long-ranged forces of the Born charges. A mode's diffusivity sums its couplings to the others by the heat flux, and we gave that sum's delta function a Gaussian's standard deviation of 1.1 meV, which is four spacings of the lower half of the modes. The modes have Bose–Einstein statistics, and the structure is frozen at every temperature. Anharmonicity, the long free paths of sound waves, any electrons' heat and a film's interfaces are left out.", "known_error": "It usually reads low, and it failed its check on films. For about 55 bulk oxide glasses at room temperature, it gave a median 0.8 of the measured value, and 0.65 to 1.1 for eight in ten. About a quarter of those were measured as diffusivities, which we multiplied by our own heat capacities. For 19 oxide and nitride films the median was 0.8 too, but that range was 0.5 to 1.6, and it predicted the changes between one laboratory's films no better than assuming none. In–Zn and In–Ga–Zn oxides read 0.45 to 0.75, and no oxide of Hf or Zr could be checked. Other temperatures are nearly unchecked, and the cold values can be much lower still, as Si₃N₄'s was at 100 K.", "at_300_k_w_per_m_k": 0.657, "along_x_y_and_z_at_300_k_w_per_m_k": [0.651, 0.663, 0.655], "by_temperature_w_per_m_k": {"100 K": 0.354, "150 K": 0.47, "200 K": 0.554, "250 K": 0.614, "300 K": 0.657, "400 K": 0.71, "500 K": 0.74, "600 K": 0.758}}, "dielectric_response": {"method": "Perturbation theory in r²SCAN+rVV10 by our DFT code, on a shifted 2×2×2 mesh, with the ions' part from the harmonic modes at Γ. One soft mode can dominate that part in a cell.", "known_error": "These weren't themselves checked against measurements. In 356 oxide cells both constants were a median 2% above those of a method in VASP, whose static constant erred by about 25% against measured oxides. That one was 1.6 to 1.8 times too high for five of nine films with much La or Zr, and only 0.4 to 0.6 of the four highest measured constants, those of Nb₂O₅, SrTa₂O₆, LaLuO₃ and a bismuth borate.", "electronic_dielectric_constant": 3.7, "static_dielectric_constant": 14.7, "mean_born_charges_e": {"Hf": 4.72, "O": -2.26, "Si": 3.24, "Sr": 2.6, "Zr": 4.94}}, "run_times": ["r²SCAN+rVV10 relaxation, perturbation theory with a field and Allen–Feldman sums in our DFT code (101 atoms): 687 s on 16 vCPUs (AMD EPYC)."]}